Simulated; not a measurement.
{"property": "adsorption energy", "adsorbate": "SiH2Br2", "adsorbate_name": "dibromosilane", "adsorbate_formula": "H2Br2Si", "surface": "α-cristobalite SiO₂(101) with 4.9 single silanols per nm²", "series": ["Adsorption of the disubstituted silanes, SiH2X2, on α-cristobalite SiO₂(101) with 4.9 single silanols per nm², changing the group X", "Adsorption of SiH2Br2 on the metals, nitrides and oxides that meet in selective deposition, changing the surface"], "definition": "The energy of the slab with one adsorbate, less those of the relaxed clean slab and the free adsorbate, so that a negative one means binding. It has no zero-point, thermal or spin–orbit term.", "method": "Plane-wave PAW DFT, with a dipole correction and Gaussian smearing of 0.01 eV, extrapolated to none. r²SCAN+rVV10 relaxed the slabs at a cutoff of 570 eV with the Γ point. rev-vdW-DF2, RPBE-D3, HSE06-D3 and ωB97M-V are self-consistent single points on those structures, at 510 eV (570 for ωB97M-V). D3 is the dftd3 library's, with zero damping for RPBE and Becke–Johnson damping for HSE06. The free adsorbate is in a box, at Γ. The DFT code's cutoffs are the middle of a smooth edge, and its single points have its search for lower electronic states. The slab's runs have no spin, and that with the adsorbate was tested for a magnetic state.", "slab": "The slab was cut from the bulk crystal, with two sheets of tetrahedra. Its lowest layers are held at the bulk's places, and their cut bonds are capped with H. Its top was annealed with the learned potential PET-MAD-S 1.6, and r²SCAN+rVV10 then chose among several forms. Its cell has 64 O, 32 Si and 16 H, and one adsorbate on one side, which is 0.61 per nm².", "search": "The learned potential PET-MAD with D3 proposed poses from 80 starts and 48 further moves. DFT took a few steps in 10 trials, and went on to relax 4. The search was for the whole molecule, and didn't look for its reactions, whose products may lie much lower. Starts were put in contact, so a barrier may lie between the gas and a structure here.", "known_errors": "Against 14 measured energies of small molecules on hydroxylated silica, r²SCAN+rVV10 failed our check. It missed them by 0.51 eV on average (95% of their mean), mostly binding too strongly, and changes between like cases by 0.30 eV (326%). The other methods' errors in the energies were 83% in rev-vdW-DF2, 78% in RPBE-D3, 101% in HSE06-D3 and 93% in ωB97M-V. All but one of those cases set a powder against the best site of a small patch of glass, which has deep hollows and strained Si. They leave out additions across a Si–O bond, by a rule made after the first results. On quartz, the one crystal, r²SCAN+rVV10's error was 5%. None of those adsorbates had Br or Si. In 76 adsorptions of molecules on silicon and, less often, its oxide and nitride, mostly weak ones, the mean differences from our values corrected to CCSD(T) were 8% (0.05 eV) for r²SCAN+rVV10, 10% for rev-vdW-DF2, 12% for ωB97M-V, 15% for RPBE-D3 and 17% for HSE06-D3. In 70 random cases, two searches that were at least as thorough as this one differed by over 0.05 eV in five (by up to 1.2 eV, or about 50%), and in a sixth only one of them found a minimum with the molecule whole. So a lower structure is missed in a few per cent or more. In 25 cases, 1.3 to 2 times the area moved the energy by 0.02 eV on average (1%), and 0.19 at most. In 27 cases on nine crystalline faces, a slab half as thick again moved it by 0.01 eV on average (1%) and 0.08 at most, but on rutile TiO₂(110) the thickness moved it by up to 0.3 eV (12%).", "adsorption_energy_eV": {"r²SCAN+rVV10": -0.46, "rev-vdW-DF2": -0.4, "RPBE-D3": -0.43, "HSE06-D3": -0.57, "ωB97M-V": -0.48}, "agreement": "The 5 functionals agree on the sign. They span 0.17 eV, or 37% of r²SCAN+rVV10's value.", "in_r²SCAN+rVV10": {"geometry": {"about": "A bond here is a distance within 0.4 Å of the sum of two covalent radii, or 0.3 Å with H.", "binding": "No atom of it is within bonding distance of the surface. It accepts 1 hydrogen bond.", "hydrogen_bonds_ang": [{"surface O–H···Br": 2.52}], "height_of_its_lowest_Br_over_the_outermost_O_ang": 1.13, "its_most_changed_bonds_free_and_adsorbed_ang": {"Br–Si": [[2.205, 2.226], [2.205, 2.206]], "Si–H": [[1.473, 1.47], [1.473, 1.473]]}, "largest_move_in_the_slab_but_for_H_ang": {"O": 0.29}, "shortest_distance_to_its_periodic_images_ang": 9.57}, "parts_of_the_energy_eV": {"straining_the_slab": 0.06, "straining_the_adsorbate": 0.01, "joining_the_two_in_those_shapes": -0.53}, "rVV10's_term_within_the_whole_eV": -0.26, "bader_charges_e": {"net_on_the_adsorbate's_atoms": 0.04, "at_its_closest_bonds_before_and_after": {"surface H (which had bonds to 1 O)": [0.62, 0.61], "adsorbate Br (which had bonds to 1 Si)": [-0.71, -0.7]}}, "dipole_of_the_free_adsorbate_debye": 1.01, "shift_of_the_vacuum_level_on_adsorption_eV": -0.21, "vibrations": {"about": "Harmonic and unscaled. The slab is fixed. Modes against the surface are rough, and those under 100 cm⁻¹ aren't listed.", "free_per_cm": [2274, 2257, 943, 837, 688, 550, 464, 396, 119], "adsorbed_per_cm": [2293, 2263, 937, 823, 676, 549, 451, 392, 127], "change_of_zero_point_energy_on_adsorption_eV": 0.01}, "other_relaxed_structures": [{"binding": "No atom of it is within bonding distance of the surface, and it has no ordinary hydrogen bond.", "energy_from_the_same_zero_eV": -0.41}], "structure": {"about": "In Å, from the slab's nearest atom, with z along the outward normal.", "cell_ang": [[12.857, 0.0, 0.0], [-2.052, 12.692, 0.0], [0.0, 0.0, 29.0]], "adsorbate": ["Si -0.42 -2.99 1.72", "H 0.10 -4.13 0.96", "H -0.75 -3.31 3.12", "Br -2.23 -2.19 0.74", "Br 1.15 -1.41 1.76"], "nearest_atoms_of_the_slab": ["H 0.00 0.00 0.00", "O -0.53 -4.04 -1.76", "O -2.12 -5.75 -0.41", "H 3.37 -0.32 -0.34", "H -1.84 -6.67 -0.32", "O -0.14 0.53 -0.80", "O -4.25 -0.85 -1.75", "Si -1.81 -5.03 -1.83", "O -3.12 -4.16 -2.19", "O -1.76 -0.69 -2.60", "H -5.57 -3.48 -0.31", "O 3.50 0.64 -0.35", "Si 0.50 -3.19 -2.68", "O 3.71 -2.71 -0.74", "O -5.86 -2.57 -0.41"]}}, "orbital_levels_from_the_vacuum_eV": {"about": "A thin slab's edges differ from a thick crystal's, and may be those of either face. An empty level within 1.2 eV of the vacuum is left out.", "r²SCAN+rVV10": {"clean_slab_over_the_whole_zone": {"highest_filled": -8.31, "lowest_empty": -1.59}, "free_adsorbate": {"highest_filled": -7.64, "lowest_empty": -1.27}, "with_the_adsorbate_on_the_mesh": {"highest_filled": -7.79, "lowest_empty": -1.5, "shares_of_those_on_the_adsorbate": [0.94, 0.73]}}, "HSE06": {"clean_slab_over_the_whole_zone": {"highest_filled": -9.17, "lowest_empty": -1.4}, "free_adsorbate": {"highest_filled": -8.21}, "with_the_adsorbate_on_the_mesh": {"highest_filled": -8.34, "lowest_empty": -1.31, "shares_of_those_on_the_adsorbate": [0.95, 0.76]}}}, "runs_below": "They are those on the slab with its adsorbate, and any that ran out of memory. The references' had like inputs, and are left out with their warnings. The first steps were stopped after six on purpose, which the DFT code can call a failure.", "run_times": ["search for poses with the learned potential PET-MAD-S 1.6.0 and D3 (117 atoms): 1,009 s on 16 vCPUs (Intel Xeon).", "r²SCAN+rVV10 first steps from several poses in the DFT code, 3 runs (117 atoms): 135 to 945 s each on 8 vCPUs (AMD EPYC, Intel Xeon).", "r²SCAN+rVV10 relaxation, 4 runs (117 atoms): 42 to 277 s each on 8 vCPUs (AMD EPYC).", "r²SCAN+rVV10 forces at displaced structures, for vibrations, in the DFT code (117 atoms): 1,311 s on 8 vCPUs (AMD EPYC).", "run in the DFT code that needed more memory: 99 s on 8 vCPUs (AMD EPYC).", "r²SCAN+rVV10 single point (117 atoms): 126 s on 16 vCPUs (AMD EPYC).", "r²SCAN+rVV10 single point (117 atoms): 138 s on 8 vCPUs (AMD EPYC).", "rev-vdW-DF2 and RPBE single points (117 atoms): 36 s on 8 vCPUs (AMD EPYC).", "HSE06 single point (117 atoms): 11 s on one H200.", "ωB97M-V single point (117 atoms): 18 s on one H200."]}